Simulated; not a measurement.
{"formula": "Bi2GeO5", "space_group": "Cmc2_1", "property": "point defect", "of": {"defect": "Ge on Bi's site"}, "method": {"name": "HSE06 supercell at one k-point, with the atoms relaxed from where r²SCAN left them after a search in PBEsol, and corrected for its size, with r²SCAN's changes of energy in a larger supercell of 144 atoms", "program": "VASP 6.6.1, with our DFT code for the band gap and the permittivities, and pydefect 0.10.1 for the correction", "known_error": "This sort of defect wasn't checked systematically, but donors' levels deeper than 0.1 eV were 0.3 eV from measured ones on average, and anion vacancies' 0.5 eV; those tests had no larger supercell and no relaxation in the hybrid."}, "notes": ["Charges from +3 to −1 were calculated, in a supercell of 64 atoms whose images lie 9.9 Å apart. There, at one mean-value k-point, away from Γ, VASP relaxed 35 defect structures with PBEsol, and then, with r²SCAN, the best at each charge that the defect held. A relaxation stops, often at its first step in the second functional, once it is predicted to gain under 4 meV more in the first or 8 meV in the second, and that gain is counted. One that runs out of steps may have up to 50 meV left. The size correction (after Kumagai and Oba) uses a static permittivity of 21 to 41 by axis.", "In such a compound of Bi, HSE06's gap may be too wide as well as too narrow, and the levels' depths err with it.", "The remaining notes are on the crystal's structure and ground state.", "With spin–orbit coupling a gap in r²SCAN is usually too narrow, so it needn't be nearer the real one than the gap without."], "caution": "Some of these results are doubtful; see the notes after them.", "structure": {"cell": {"a": 15.722, "b": 5.519, "c": 5.401}, "sites": [["Bi", "8b", 0.1684, 0.2193, 0], ["Ge", "4a", 0, 0.3138, 0.4578], ["O", "4a", 0, 0.4163, 0.7719], ["O", "8b", 0.0959, 0.1682, 0.4065], ["O", "8b", 0.2481, 0.0146, 0.7236]], "relaxed_in": "r²SCAN", "starting_structure": "a calculated one from the Materials Project"}, "values": {"host_band_gap_eV": 3.79, "stable_charges": [3, 1, -1], "transition_levels": [{"charges": "+3/+1", "above_valence_band_eV": 0.85, "below_conduction_band_eV": 2.94}, {"charges": "+1/-1", "above_valence_band_eV": 2.44, "below_conduction_band_eV": 1.35}]}, "ground_state": {"method": "r²SCAN", "program": "our DFT code", "energy_above_hull_meV_per_atom": 9, "magnetic_order": "none"}, "notes_on_the_results": {"notes": ["VASP then relaxed the perfect cell and five of the defect's structures in HSE06, on the same lattice. The perfect cell's atoms moved by up to 0.02 Å, which gained 0.08 eV, and the defect's structures were given the same moves beforehand. The valence-band top is the perfect cell's highest level, moved by r²SCAN's step from its k-point to the true top. The gap of 3.79 eV is HSE06's by our DFT code on r²SCAN's structure, plus the 0.03 eV by which relaxing widened it at the cell's k-point. These values leave out spin–orbit coupling, which narrows the ground state's gap by 0.27 eV.", "With r²SCAN, VASP also relaxed the states that are stable or nearly so in a larger supercell, of 144 atoms whose images lie 12.6 Å apart, and corrected them likewise. That changed their energies by +0.20 eV at +3, +0.20 eV at +2, +0.24 eV at +1, +0.09 eV at 0 and +0.02 eV at −1. HSE06 wasn't run in that cell, and its energies at those charges are given the same changes. A still larger cell might move a level by up to as much again, either way.", "As the Fermi level rises through the gap, the defect's charge goes from +3 to +1, then −1. (+3/+1) lies 0.85 eV above the valence-band top and 2.94 eV below the conduction-band bottom. It takes more than one electron at once (negative U), and there the charge +2 lies 0.61 eV higher. (+1/−1) lies 2.44 eV above the valence-band top and 1.35 eV below the conduction-band bottom. It takes more than one electron at once (negative U), and there the charge 0 lies 0.41 eV higher.", "Counting from the valence-band top, the study from r²SCAN's energies, in HSE06's gap of 3.76 eV on r²SCAN's structure, has (+3/+1) at 0.76 eV; (+1/−1) at 2.36 eV.", "At a charge of −1, it has 4 O at 1.95 to 2.70 Å, where Bi had 6 O at 2.15 to 2.59 Å (of which 2 O are now 2.72 Å away). At a charge of +1, it has 5 O at 1.81 to 1.89 Å, where Bi had 6 O at 2.15 to 2.59 Å (of which 2 O are now 3.58 to 3.73 Å away), and lies 1.7 Å off the site. At a charge of +3, it has 5 O at 1.79 to 1.91 Å, where Bi had 6 O at 2.15 to 2.59 Å (of which 1 O is now 2.82 Å away), and lies 0.6 Å off the site, and one O atom has moved 1.5 Å towards the defect's site.", "The defect's own relaxation in HSE06 gained 0.07 eV at +3, 0.13 eV at +2, 0.06 eV at +1, 0.07 eV at 0 and 0.03 eV at −1.", "The following capture's numbers are only for information, and aren't settled, since one of its two states isn't counted as stable. At a charge of −1 the defect can capture a hole from the valence-band top, which frees 2.03 eV. The atoms then move, by 5.3 amu^½ Å in mass-weighted distance, and give 1.42 eV to phonons, so the emission peaks at 0.61 eV. Of that relaxation, 0.35 eV is the correction for the cell's size, mostly for the ions' polarisation beyond it. The motion and its forces are only those within the cell. By the forces that set off that motion, the phonons' mean energy is 46 meV, and so the Huang–Rhys factor is 31. That makes the band 0.60 eV wide at half its height in the cold, and 0.71 eV at 300 K. The two states' parabolas cross 0.07 eV up, which is the classical barrier to capture without light. Any error in HSE06's gap passes into these energies. This capture is at the level (0/−1), 2.03 eV above the valence-band top and 1.76 eV below the conduction-band bottom. That isn't among the levels above, since the state at a charge of 0 misses being stable by 0.41 eV where it comes nearest. In that state, with one unpaired electron and 46% of the atoms' spin on one Ge, it has 5 O at 1.82 to 2.60 Å, where Bi had 6 O at 2.15 to 2.59 Å (of which 1 O is now 2.91 Å away), and lies 0.5 Å off the site.", "At a charge of +3 at least one starting structure didn't settle, or rearranged the whole cell, and is left out.", "Places off the site weren't searched at a charge of −1, and so small an ion may lie lower at one. This Ge has no valence electron left to give once the defect's charge is +1, so at +3 the further holes are on the host's atoms, some of which may have formed a new bond. Only the nearest neighbours are listed, so longer bonds may be left out.", "The remaining notes are on the crystal's structure and ground state.", "Learned potentials relaxed some other structures of this formula and put them higher, and DFT didn't calculate them, so one may still be lower.", "Without spin–orbit coupling, a wide gap in r²SCAN of an oxide of Bi is typically within about 10% of the measured edge of absorption."]}, "run_times": {"this_property": ["Our DFT code, r²SCAN single point (16 atoms, 36 k-points): 23 s on 4 vCPUs (Intel Xeon).", "Our DFT code, HSE06 single point with band energies (16 atoms, 24 k-points, bands at 2 k-points): 41 s on 16 vCPUs (AMD EPYC).", "Our DFT code, r²SCAN single point with band energies (16 atoms, 100 k-points, bands at 4 k-points): 21 s on 4 vCPUs (AMD EPYC).", "Our DFT code, r²SCAN DFPT Γ-point phonons, permittivity and Born charges with their ground state (16 atoms, 36 k-points, further k-points of its own for the field's response): 37 s on 16 vCPUs (AMD EPYC).", "Our DFT code, r²SCAN DFPT Γ-point phonons with their ground state (16 atoms, 200 k-points): 93 s on 16 vCPUs (AMD EPYC).", "pydefect, finite-size charge corrections, 45 runs: 2 to 3 s each on 4 vCPUs (AMD EPYC), summing to 95 s.", "Its runs, timed or not, include those on the perfect crystal, and the semilocal search for the defect's structures."]}}